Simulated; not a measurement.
{"formula": "KCl", "space_group": "Fm-3m", "property": "sound speeds, the Debye temperature, and rough estimates of the thermal conductivity", "method": {"name": "Christoffel's equation for sound, starting from the crystal as relaxed in MS2", "program": "VASP 6.6.1", "run_in": "MS2", "by_quantity": ["Debye temperature, longitudinal speed of sound, transverse speed of sound: MS2, from the elastic constants"], "in_general": "The elastic constants, from strained cells in the ground state's own method, give the speeds and the Debye temperature. Cahill's model gives the conductivity of a glass, and Slack's formula a rough one for the crystal, with no scattering calculated and the anharmonicity guessed from Poisson's ratio. In our test on 51 measured crystals, with r²SCAN's elastic constants, Slack's was typically off by a factor of 2.6, either way. The ground state's own program gives the stresses. Our own scripts fit the elastic constants to them, and apply the published formulas."}, "values": {"longitudinal_sound_speed_of_a_polycrystal_in_km/s": 4.06, "shear_sound_speed_of_a_polycrystal_in_km/s": 2.28, "Debye_mean_of_the_sound_speeds_in_km/s": 2.47, "highest_sound_speed_in_any_direction_in_km/s": 4.73, "lowest_sound_speed_in_any_direction_in_km/s": 1.84, "acoustic_impedance_of_a_polycrystal_in_MRayl": 8.1, "Debye_temperature_from_the_elastic_constants_in_K": 234, "least_lattice_thermal_conductivity_at_300_K_by_Cahill's_model_in_W/(m_K)": 0.46, "lattice_thermal_conductivity_at_300_K_by_Slack's_formula_in_W/(m_K)": 3.9}, "structure": {"cell": {"a": 6.291}, "sites": [["K", "4a", 0, 0, 0], ["Cl", "4b", 0.5, 0.5, 0.5]], "relaxed_in": "MS2", "starting_structure": "a measured one from the Crystallography Open Database"}, "notes_on_the_results": {"notes": ["Sound, from the elastic constants by VASP's MS2: in a polycrystal 4.06 km/s lengthwise and 2.28 in shear, from a bulk modulus of 19.0 GPa, a shear modulus of 10.4 GPa and a density of 1.99 g/cm³. Its acoustic impedance is 8.1 MRayl.", "The three waves' speeds in km/s are 4.73, 1.84 and 1.84 along a. Over all directions they range from 1.84 to 4.73.", "Debye temperature: 234 K, from a mean speed of 2.47 km/s, which is over the single crystal's directions and weights the slowest waves most.", "Cahill's model gives 0.46 W/(m K) at 300 K for the conductivity that its lattice would have as a glass, which is roughly the least that it could have.", "Slack's formula gives 3.9 W/(m K) at 300 K, for 2 atoms in the primitive cell and a Grüneisen parameter of 1.60, which is only guessed from Poisson's ratio, 0.27. No scattering of phonons was calculated."]}, "run_times": {"this_calculation": ["The learned potential PET-OMat, finite-difference Hessian to precondition DFT's relaxation, 2 runs (2 atoms): 1 s each on 4 vCPUs (Intel Xeon).", "VASP, MS2 relaxation in a fixed cell for the elastic constants, 2 runs (2 atoms, 7×7×7 k-mesh, 1 step): 28 to 30 s each on 4 vCPUs (Intel Xeon).", "Together these used 4.0 vCPU-minutes."]}}